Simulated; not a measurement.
{"formula": "LiLa2OsO6", "space_group": "P2_1/c", "property": "refractive index and optical absorption", "method": {"name": "r²SCAN by independent particles, moved to HSE06's gap, without excitons, local fields, phonons or spin–orbit coupling", "program": "dft", "known_error": "We have no test on magnets, and in our tests on 54 other crystals with direct gaps over 1.2 eV, it missed the refractive index measured below the gap by 3% on average."}, "notes": ["Spin–orbit coupling, which is left out, may change the gap and this spectrum.", "The onsets share the error of HSE06's gap. In our one test on a magnet of a 4d or 5d metal HSE06's gap was about 2 eV wider than the measured one, and in 44 magnetic insulators of 3d metals it missed by 0.7 eV on average.", "The remaining notes are on the crystal's structure and ground state.", "With spin–orbit coupling a gap in r²SCAN is usually too narrow, so it needn't be nearer the real one than the gap without.", "The magnetic orders were compared without spin–orbit coupling, which is strong on Os, and can change which is lowest.", "r²SCAN can choose the wrong magnetic order, or give one to a crystal that really has none."], "caution": "Some of these results are doubtful; see the notes after them.", "structure": {"cell": {"a": 5.562, "b": 5.674, "c": 9.628, "beta": 125.14}, "sites": [["Li", "2a", 0, 0, 0], ["La", "4e", 0.2396, 0.0479, 0.7489], ["Os", "2d", 0.5, 0, 0.5], ["O", "4e", 0.1745, 0.1979, 0.4578], ["O", "4e", 0.2596, 0.7179, 0.455], ["O", "4e", 0.3399, 0.0208, 0.2578]], "relaxed_in": "r²SCAN", "starting_structure": "a calculated one from the Materials Project"}, "values": {"refractive_index_at_long_wavelengths": 2.23, "electronic_permittivity": 4.99, "refractive_index_at_589_nm": 2.35, "refractive_index_at_589_nm_by_polarisation": {"at 5° from c": 2.3, "at 41° from a": 2.34, "at 27° from b": 2.4}, "birefringence_at_long_wavelengths": 0.055, "birefringence_at_589_nm": 0.102, "abbe_number": null, "onset_of_direct_absorption_at_1_per_μm_eV": 2.69, "onset_above_band_gap_eV": 0.29, "onset_of_direct_absorption_at_10_per_μm_eV": 2.83, "direct_absorption_at_589_nm_per_μm": 0, "efficiency_of_an_ideal_solar_cell_0.5_μm_thick_by_direct_absorption_percent": 7.7}, "ground_state": {"method": "r²SCAN", "program": "dft", "energy_above_hull_meV_per_atom": 0, "magnetic_order": "antiferromagnetic"}, "notes_on_the_results": {"notes": ["Every transition is moved up by 1.21 eV, which makes the least direct gap 2.40 eV, as in HSE06. That is also its band gap.", "The transition across r²SCAN's least direct gap is forbidden or nearly so: its Kane energy 2|p|²/m is under 0.01 eV. No transition at that point up to 3.0 eV higher has a mean Kane energy of 1 eV.", "Some polarisation reaches 1 per μm at 2.64 eV, and at 2.74 eV all of them do, a spread of 0.10 eV. The first polarisation lies at 30° from b and the last at 39° from a, 81° apart.", "Up to 9 eV, the mean ε₂, smoothed, has peaks of 2.6 at 3.0 eV and 4.5 at 4.9 eV.", "The mean index rises by 0.1661 from 656 to 486 nm, for an Abbe number of 8.1, which doesn't count, since the crystal absorbs at or near those wavelengths.", "Sunlight (AM1.5G) offers 7.5 mA/cm² above the band gap of 2.40 eV, of which a film 500 nm thick on a mirror, with no reflection at its front, absorbs 4.0. With only the radiative loss of a perfect absorber with that gap, a film's efficiency would be 7.7%. That is as uncertain as the absorption near the edge.", "The shift exceeds the gap that it corrects, so the strength of the absorption near the edge is uncertain. Where that absorption is strong, the index is uncertain too, even at long wavelengths. In a magnet one shift for all transitions is crude, and those within an ion's own shell, which colour many such crystals, are missing. If p, d or f levels of Os form a band edge, spin–orbit coupling mixes them, which can brighten a weak or forbidden transition, though not one that parity forbids, and can shrink the spread between polarisations. r²SCAN misplaces the f levels of La, so the transitions from or to them are unreliable.", "The remaining notes are on the crystal's structure and ground state.", "The ground state's band edges weren't searched for again with spin–orbit coupling, so its gap with that may be too wide.", "Without a U, the gap in r²SCAN of a compound with moments on an open d shell can be several times too narrow."]}, "run_times": {"this_property": ["HSE06 single point (40 atoms, 16 k-points, spin-polarised): 39 s on 32 vCPUs (AMD EPYC).", "r²SCAN single point with independent-particle optics, 2 runs (40 atoms, 96 k-points, spin-polarised): 94 s (1 k-point for the optics, 166 empty bands) and 71 min (227 empty bands) on 16 vCPUs (AMD EPYC).", "Together these used 20 vCPU-hours."]}}